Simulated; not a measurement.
{"step": "CH3C(CH2)N* → CH3CN* + CH2*", "covered_by": "Co*, 3 in the cell, or 2.7 a nm²", "face": "CoSi₂(111)", "about": "Part of a network of reactions for the thermal atomic layer deposition of CoSi2 on itself. The slab was cut from the crystal at rev-vdW-DF2's lattice (a = 5.349 Å), and is 10.7 Å thick, with its lowest 50% of atoms held and Si outermost. In rev-vdW-DF2 it had the lowest surface energy of 18 endings of 9 low-index faces that aren't polar, each in its smallest cell, at chemical potentials midway between those of the film's equilibria with its two neighbouring solids. In rev-vdW-DF2's tests of this slab with Cl, CO and an adatom, a finer k-mesh than the energies' moved an energy of adsorption by up to 0.02 eV (1.6%), a wider cell (where the site was the same) by 0.01 eV (1.2%), and more held layers by 0.09 eV (7.5%), where the percentages are of those energies' mean size.", "method": "Plane-wave PAW DFT in our DFT code. rev-vdW-DF2 made the structures and vibrations, from starts that learned potentials proposed, and r²SCAN+rVV10, optB88-vdW and RPBE are single points on those structures. optB88-vdW is close kin to rev-vdW-DF2, so their agreement shows little. RPBE has no dispersion, so it binds large fragments too weakly, to the slab and to each other. A star marks what is adsorbed. Energies are electronic, with no zero-point energy unless they say so. PET-MAD ran with D3 dispersion. The slab is Co36Si72, with its lowest 54 atoms held, in a cell of 1.12 nm² by 27.5 Å, with a dipole correction. Its k-mesh is 2×2 shifted for structures and 3×3 shifted for energies, which are extrapolated from a Gaussian smearing of 0.2 eV. Each energy had a search for lower electronic states. rev-vdW-DF2's also tested for a magnet, and the other methods have spin only where it found one. But r²SCAN+rVV10, which favours magnets, was tried with spin on this layer in any case. In a bond or a structure the slab's atoms are marked (s) and the layer's (l), and z is from the slab's highest atom under the layer alone. Atoms count as bonded within 1.22 times the sum of their covalent radii plus 0.1 Å, and hollows of different stacking aren't told apart. Wavenumbers are with the slab held still, so by the reduced mass the stretch of a bond to one of its atoms is too low, by up to about half where that atom is much the lighter. The layer is held still too, so the stretch of a heavy atom's bond to one of its light atoms can be several times too low. The layer serves as the surface. Its atoms stay near their places in the lowest arrangement found in which all touch the slab, and none of the slab's moves by over about 1.8 Å. Each energy is taken against that layer alone. Whatever the equation names is added to the whole layer. Whether such a layer would form, or last at a process's temperature, isn't tested here. Each reactant and product is at its lowest found, in a cell of its own with the whole layer.", "the_layer_alone_in_rev-vdW-DF2": {"copies_by_their_bonds": {"Co to 3 Co and 4 Si": 3}}, "search": "The learned potential PET-MAD began 18 scans and 40 guesses with the bonds half made, and refined the lowest. DFT tried 3 of its lowest paths, and a lower one may exist. Moves between sites are taken to be faster than the step.", "known_errors": ["Against 15 barriers of small molecules on Ru, Rh, Ir and NiAl, derived from measurements (three are those of functionals that match molecular beams, one of them RPBE), the mean absolute error was 0.41 eV (46% of the mean size) in rev-vdW-DF2, 0.50 (55%) in r²SCAN+rVV10, 0.35 (39%) in optB88-vdW and 0.16 (18%) in RPBE. On average rev-vdW-DF2 put the 7 from the gas 0.56 eV (77%) too low, the 5 splittings on the surface 0.29 eV (31%) too low and the 3 recombinations 0.28 eV (22%) too high. In rev-vdW-DF2, 29 differences between them of over 0.2 eV (0.87 on average) were 58% off, and 86% had the right sign. So rev-vdW-DF2 missed our pass mark (0.2 eV and 25%, with differences under 50% off and 85% right in sign). RPBE met it. Trends between faces are barely tested. No measured case had a halogen, a precursor or a large ligand, or was on Mo or a silicide.", "That check is of clean faces. Among spectators only two values were checked, water's binding among O on Ru and CO's barrier to burning among O on Rh (with 0.44 of a layer, against the measured 0.5), and the mean absolute error was 0.18 eV (20% of the mean size) in rev-vdW-DF2, 0.33 (37%) in r²SCAN+rVV10, 0.18 (21%) in optB88-vdW and 0.27 (30%) in RPBE. These are too few for a pass.", "A lower arrangement may exist. A fragment that is no step's reactant has seldom had such a start.", "Of 161 random states and tops on covered faces, a search twice as long from another seed found one lower by over 0.1 eV for 29 (18%), by 1.12 eV at most, and only a higher one for 25. It found one for 1 of the 2 that had none.", "In 14 random cases with no spin in the narrower cells, VASP's r²SCAN+rVV10 gave the saddles' heights over their two ends within 0.008 eV of this program's on average (1.0% of their mean size), and 0.04 eV at worst."], "outcome": "The top is a saddle that was converged on DFT's forces, with a negative curvature along its mode. DFT relaxations from its two sides gave the structures before and after it. Those could stop at 0.05 eV/Å, so either may be a shelf and no true minimum.", "top_above_the_reactants_eV": {"covered": {"rev-vdW-DF2": 1.35, "r²SCAN+rVV10": 1.61, "optB88-vdW": 1.33, "RPBE": 1.19, "range": "0.42 eV, 31% of their mean size (0.28 eV without RPBE)"}, "clean": {"rev-vdW-DF2": 1.59, "r²SCAN+rVV10": 1.54, "optB88-vdW": 1.67, "RPBE": 1.7}}, "top_above_the_products_eV": {"covered": {"rev-vdW-DF2": 0.77, "r²SCAN+rVV10": 0.9, "optB88-vdW": 0.71, "RPBE": 0.6, "range": "0.30 eV, 40% of their mean size (0.19 eV without RPBE)"}, "clean": {"rev-vdW-DF2": 0.8, "r²SCAN+rVV10": 0.81, "optB88-vdW": 0.85, "RPBE": 0.86}}, "reaction_energy_eV": {"covered": {"rev-vdW-DF2": 0.58, "r²SCAN+rVV10": 0.71, "optB88-vdW": 0.62, "RPBE": 0.59, "range": "0.13 eV, 21% of their mean size (0.13 eV without RPBE)", "signs": "agree"}, "clean": {"rev-vdW-DF2": 0.79, "r²SCAN+rVV10": 0.73, "optB88-vdW": 0.82, "RPBE": 0.84}}, "rise_of_the_top_from_the_clean_face_eV": {"rev-vdW-DF2": -0.07, "r²SCAN+rVV10": 0.47, "optB88-vdW": -0.19, "RPBE": -0.24, "range": "0.71 eV, 293% of their mean size (0.66 eV without RPBE)", "signs": "differ"}, "rates": {"about": "By transition-state theory, at kT/h over the highest in free energy of the top and the two sides, with no tunnelling, diffusion or count of equivalent paths. Where two fragments meet, a constant is per site, and is to be multiplied by both coverages. The adsorbate's atoms vibrate harmonically on a rigid slab, with imaginary modes and those under 50 cm⁻¹ raised to that, which understates the entropy of what is loosely bound. They leave out the layer's own vibrations and the entropy of its arrangements.", "°C": [200, 300, 400], "forward": {"rev-vdW-DF2_zero_point_change_to_the_top_eV": -0.09, "rev-vdW-DF2_prefactor_over_the_top_at_300_°C_per_s": "1.7e+13", "log10_rate_constant_per_s": {"rev-vdW-DF2": [-0.3, 2.1, 3.9], "r²SCAN+rVV10": [-3.1, -0.1, 1.9], "optB88-vdW": [-0.1, 2.3, 4.0], "RPBE": [1.4, 3.5, 5.0], "range": [4.5, 3.6, 3.1], "range_without_RPBE": [3.0, 2.4, 2.1]}}, "backward": {"rev-vdW-DF2_zero_point_change_to_the_top_eV": 0.01, "rev-vdW-DF2_prefactor_over_the_top_at_300_°C_per_s": "2.0e+12", "log10_rate_constant_per_s": {"rev-vdW-DF2": [4.0, 5.5, 6.5], "r²SCAN+rVV10": [2.6, 4.3, 5.5], "optB88-vdW": [4.6, 6.0, 6.9], "RPBE": [5.8, 7.0, 7.8], "range": [3.2, 2.7, 2.3], "range_without_RPBE": [2.0, 1.7, 1.4]}}}, "in_rev-vdW-DF2": {"apart": {"CH3C(CH2)N*": "C to 1 Si; N to 1 Co and 1 Si", "CH2*": "C to 1 Co and 1 Si", "CH3CN*": "C to 1 Co; N to 1 Co and 1 Si"}, "along_the_path": {"before": {"eV_against_the_top_on_the_structures_mesh": -0.68, "parting_C1–C4_Å": 1.45, "bonded": "C to 1 Co (×2); N to 1 Co and 1 Si"}, "top": {"eV_against_the_top_on_the_structures_mesh": 0.0, "parting_C1–C4_Å": 2.05, "bonded": "C to 1 Co and 1 Si; C to 1 Co; N to 1 Co and 1 Si"}, "after": {"eV_against_the_top_on_the_structures_mesh": -0.15, "parting_C1–C4_Å": 2.63, "bonded": "C to 1 Co and 1 Si; C to 1 Co; N to 1 Co and 1 Si"}}, "at_the_top": {"bonds_to_the_slab_Å": {"C1–Si(s)": [1.89], "C1–Co(l)": [2.06], "C4–Co(l)": [1.89], "N9–Si(s)": [1.83], "N9–Co(l)": [2.05]}, "own_bonds_Å": {"C1–H2": 1.1, "C1–H3": 1.1, "C4–C5": 1.49, "C5–H6": 1.1, "C5–H7": 1.1, "C5–H8": 1.1, "C4–N9": 1.26}, "bader_charge_e": -1.39, "bader_charges_e": {"C1": -0.8, "H2": 0.04, "H3": 0.04, "C4": 0.61, "C5": 0.05, "H6": 0.04, "H7": 0.04, "H8": 0.05, "N9": -1.46}, "work_function_eV": {"the_layer_alone": 4.92, "with_it": 4.19}, "wavenumbers_cm-1": "261i 95 112 152 170 235 330 369 399 552 570 717 847 870 956 986 1040 1322 1342 1414 1421 1624 2947 2957 3011 3049 3057", "moment_of_the_cell_μB": {"the_layer_alone": 2.09, "with_it": 0}, "structure_Å": "C1 0.00 0.00 1.42; H2 -0.67 -0.68 1.97; H3 0.11 0.98 1.89; C4 1.60 -0.97 2.26; C5 1.98 -0.25 3.50; H6 2.04 0.83 3.32; H7 1.24 -0.44 4.29; H8 2.95 -0.63 3.85; N9 1.69 -2.18 1.92; Si(s) -0.41 0.10 -0.42; Co(l) 1.56 -0.84 0.37; Si(s) 1.55 -3.20 0.41"}}, "doubts": ["Some of these results are doubtful; see the notes after them."], "notes_on_the_results": {"doubts": ["CH3C(CH2)N* has a moment in r²SCAN+rVV10 that differs from rev-vdW-DF2's by over 2 μB, so that energy may include the slab's own magnetism.", "CH2* has a moment in r²SCAN+rVV10 that differs from rev-vdW-DF2's by over 2 μB, so that energy may include the slab's own magnetism.", "CH3CN* has a moment in r²SCAN+rVV10 that differs from rev-vdW-DF2's by over 2 μB, so that energy may include the slab's own magnetism.", "The top has a moment in r²SCAN+rVV10 that differs from rev-vdW-DF2's by over 2 μB, so that energy may include the slab's own magnetism.", "The layer alone has a moment in r²SCAN+rVV10 that differs from rev-vdW-DF2's by over 2 μB, so that energy may include the slab's own magnetism."]}, "run_times": ["a search for a fragment's layers with the learned potential PET-MAD (134 atoms): 1,951 s on 16 vCPUs (AMD EPYC).", "anneals by molecular dynamics, and relaxations with a learned potential, and not DFT (111 atoms): 130 s on one shared H100.", "relaxations with a learned potential, and not DFT (111 atoms): 1 s on one shared H100.", "rev-vdW-DF2 relaxation of a slab in our DFT code, 4 runs (111 atoms): 163 to 271 s each on 16 vCPUs (AMD EPYC).", "rev-vdW-DF2 single point on a slab in our DFT code, with a search for lower electronic states (111 atoms): 543 s on 32 vCPUs (AMD EPYC).", "a search for a fragment's poses with the learned potential PET-MAD (120 atoms): 973 s on 16 vCPUs (Intel Xeon).", "a search for a step's saddles with the learned potential PET-MAD (120 atoms): 1,892 s on 16 vCPUs (Intel Xeon).", "rev-vdW-DF2 search for a saddle and its ends in our DFT code, with the learned potential PET-MAD choosing the steps (120 atoms): 1,124 s on 16 vCPUs (AMD EPYC).", "r²SCAN+rVV10 single point on a slab in our DFT code, with a search for lower electronic states, 2 runs (111 to 120 atoms): 369 to 398 s each on 32 vCPUs (AMD EPYC).", "optB88-vdW single point on a slab in our DFT code, with a search for lower electronic states (111 atoms): 260 s on 32 vCPUs (AMD EPYC).", "RPBE single point on a slab in our DFT code, with a search for lower electronic states (111 atoms): 142 s on 32 vCPUs (AMD EPYC).", "rev-vdW-DF2 single point on a slab in our DFT code, with a search for lower electronic states, 2 runs (111 to 120 atoms): 544 to 697 s each on 16 vCPUs (AMD EPYC, Intel Xeon).", "r²SCAN+rVV10 single point on a slab in our DFT code, with a search for lower electronic states (120 atoms): 469 s on 16 vCPUs (Intel Xeon).", "optB88-vdW single point on a slab in our DFT code, with a search for lower electronic states (120 atoms): 71 s on 16 vCPUs (AMD EPYC).", "RPBE single point on a slab in our DFT code, with a search for lower electronic states (120 atoms): 58 s on 16 vCPUs (Intel Xeon).", "rev-vdW-DF2 force constants of an adsorbate by finite differences in our DFT code, 2 runs (120 atoms): 509 to 1,235 s each on 16 vCPUs (AMD EPYC, Intel Xeon)."]}